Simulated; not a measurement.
{"formula": "EuGeBr4", "space_group": "C2", "property": "effective masses", "method": {"name": "r²SCAN+rVV10 without spin–orbit coupling or phonons, as the bare bands' conductivity masses, averaged over each edge's carriers at 300 K", "program": "The DFT code and BoltzTraP2 26.3.1", "known_error": "We have no test on magnets or on bands as narrow as its holes', whose masses depend strongly on the functional, and whose real carriers often hop as small polarons."}, "notes": ["The layers lie in the bc plane.", "A carrier's mass is the harmonic mean over directions.", "The distance to the next band is the least at one k-point, among the states within 0.1 eV of the edge.", "A density-of-states mass is that of one band with both spins which would hold as many carriers.", "Spin–orbit coupling on its heavy atoms can change the masses markedly.", "The moments are held in their order, which a real crystal may have lost at 300 K. Another order, even of nearly the same energy, can halve or double a heavy mass.", "Values are capped at 50 mₑ. A heavier mass is only rough, and the interpolation's noise can make it far too light.", "r²SCAN+rVV10 puts europium's filled 4f states too high, so the holes here may be theirs where a real crystal's aren't.", "Coordinates of k are in the reciprocal axes of the conventional cell.", "The remaining notes are on the crystal's structure and ground state.", "r²SCAN can make the volume of a compound of divalent Eu 5% too small.", "Going by its formulas, the lowest mixture of competing phases holds more trivalent Eu than the crystal does. r²SCAN binds that ion too weakly, and so puts the crystal too low against that mixture, by up to about 50 meV per atom.", "r²SCAN puts europium's filled 4f states too high, so the real gap may be much wider than r²SCAN's.", "r²SCAN+rVV10 can choose the wrong magnetic order, or give one to a crystal that really has none."], "caution": "Some of these results are doubtful; see the notes after them.", "values": {"electron_mass_mₑ": 0.7, "electron_masses_by_direction_mₑ": {"along b": 0.33, "at 20° from a": 1.1, "at 20° from the normal to the ab plane": 2.9}, "electron_mass_within_layers_mₑ": 0.54, "electron_density_of_states_mass_mₑ": 0.88, "effective_density_of_conduction_states_at_300_K_per_cm3": 2.1e+19, "conduction_bottom_at": "zone-boundary point k = (1, 0, 0)", "distance_to_the_next_conduction_band_of_its_spin_eV": 0.64, "distance_to_the_conduction_bottom_of_the_other_spin_eV": 0.01, "hole_mass_mₑ": 24, "hole_masses_by_direction_mₑ": {"along b": 8.5, "along a": "over 50", "normal to the ab plane": "over 50"}, "hole_mass_within_layers_mₑ": 17, "hole_density_of_states_mass_mₑ": 15, "effective_density_of_valence_states_at_300_K_per_cm3": 1.5e+21, "valence_top_at": "Γ", "distance_to_the_next_valence_band_of_its_spin_eV": 0.0, "distance_to_the_valence_top_of_the_other_spin_eV": 2.62}, "structure": {"cell": {"a": 14.256, "b": 4.373, "c": 7.292, "beta": 119.72}, "sites": [["Eu", "2a", 0, 0, 0], ["Ge", "2b", 0, 0.5412, 0.5], ["Br", "4c", 0.1276, 0.5023, 0.9445], ["Br", "4c", 0.1288, 0.9344, 0.4758]], "relaxed_in": "r²SCAN+rVV10", "starting_structure": "a calculated one from the Alexandria database"}, "ground_state": {"method": "r²SCAN+rVV10", "program": "dft", "energy_above_hull_meV_per_atom": 48, "magnetic_order": "ferromagnetic", "kind_of_order_is_decided_in_this_method": false}, "notes_on_the_results": {"notes": ["Holes, whose edge lies at Γ: 8.50 mₑ along b, 250 along a and 740 normal to the ab plane, with a harmonic mean of 24.4. Within the layers the mass runs from 8.50 mₑ along b to 490 along c, with a harmonic mean of 16.7, or 14.5 with the heavier counted as 50. Their density-of-states mass, that of one band with both spins which would hold as many carriers as all their valleys do, is 15.3 mₑ. At the edge's own wavevector, the next band of its spin lies 0.05 eV lower. Among the states within 0.1 eV of the edge, that vertical distance falls to zero. The other spin's edge lies about 2.62 eV lower.", "The gap of these bands, 0.54 eV, is well under HSE06's, 2.49, so their edges may be other states than the real ones, or have other shapes.", "The remaining notes are on the crystal's structure and ground state.", "The magnetic order is undecided, since the lowest states are too close to rank with confidence."]}, "run_times": {"this_property": ["r²SCAN+rVV10 single point with band energies, 5 runs (6 atoms, 200 k-points, spin-polarised): from 12 s (bands at 85 k-points) to 51 s (bands at 320 k-points) on 16 vCPUs (Intel Xeon), summing to 2.7 min.", "BoltzTraP2, band interpolation and Boltzmann transport (6 atoms, 9 bands, 506 irreducible k-points): 8 s on 4 vCPUs (Intel Xeon).", "Together these used 43 vCPU-minutes."]}}